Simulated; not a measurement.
{"formula": "Sr4Mn3O8Cl2", "space_group": "I4/mmm", "property": "refractive index and optical absorption", "method": {"name": "r²SCAN+U by independent particles, moved to HSE06's gap, without excitons, local fields, phonons or spin–orbit coupling", "program": "dft", "known_error": "We have no test on magnets, and in our tests on 54 other crystals with direct gaps over 1.2 eV, it missed the refractive index measured below the gap by 3% on average."}, "notes": ["The onsets share the error of HSE06's gap. In our tests on 44 magnetic insulators of 3d metals, HSE06 missed the measured gap, mostly an edge of absorption, by 0.7 eV on average, and was usually too wide.", "The remaining notes are on the crystal's structure and ground state.", "In our tests on oxides, the gap in r²SCAN with a U missed measured ones by 0.5 eV on average, and was about as often too wide as too narrow.", "r²SCAN+U can choose the wrong magnetic order, or give one to a crystal that really has none."], "caution": "Some of these results are doubtful; see the notes after them.", "structure": {"cell": {"a": 3.834, "c": 32.797}, "sites": [["Sr", "4e", 0, 0, 0.323], ["Sr", "4e", 0, 0, 0.4427], ["Mn", "2a", 0, 0, 0], ["Mn", "4e", 0, 0, 0.1189], ["O", "4c", 0, 0.5, 0], ["O", "4e", 0, 0, 0.0585], ["O", "8g", 0, 0.5, 0.127], ["Cl", "4e", 0, 0, 0.2146]], "relaxed_in": "r²SCAN+U (U = 1.7 eV on Mn)", "starting_structure": "a calculated one from the Materials Project"}, "values": {"refractive_index_at_long_wavelengths": 2.2, "electronic_permittivity": 4.82, "refractive_index_at_589_nm": 2.44, "refractive_index_at_589_nm_by_polarisation": {"across c": 2.36, "along c": 2.58}, "birefringence_at_long_wavelengths": 0.047, "birefringence_at_589_nm": 0.215, "abbe_number": null, "onset_of_direct_absorption_at_1_per_μm_eV": 2.26, "onset_above_band_gap_eV": 0.74, "onset_of_direct_absorption_at_10_per_μm_eV": 2.91, "direct_absorption_at_589_nm_per_μm": 0.12, "efficiency_of_an_ideal_solar_cell_0.5_μm_thick_by_direct_absorption_percent": 11.5}, "ground_state": {"method": "r²SCAN+U", "program": "dft", "energy_above_hull_meV_per_atom": 0, "magnetic_order": "antiferromagnetic"}, "notes_on_the_results": {"notes": ["Every transition is moved up by 0.92 eV, which makes the least direct gap 1.74 eV, as in HSE06. The band gap in HSE06 is 1.52 eV, and without phonons nothing is absorbed between the two.", "The transition across r²SCAN+U's least direct gap is forbidden or nearly so: its Kane energy 2|p|²/m is under 0.01 eV. The first transition at that point whose mean Kane energy is 1 eV or more lies 0.63 eV higher.", "Direct absorption that is under 1 per μm, but can still matter in a thick piece, begins at the least direct gap of 1.74 eV.", "Some polarisation reaches 1 per μm at 2.19 eV, and at 2.35 eV all of them do, a spread of 0.16 eV. By axis, it is first reached at 2.35 eV across c and 2.19 eV along c.", "Up to 9 eV, the mean ε₂, smoothed, has peaks of 5.2 at 3.4 eV, 3.6 at 5.3 eV and 4.3 at 6.2 eV.", "Light of 589 nm lies above the direct gap, so the index there is the real part of a complex one, which we haven't tested and which can change fast with the wavelength. The mean index rises by 0.2332 from 656 to 486 nm, for an Abbe number of 6.2, which doesn't count, since the crystal absorbs at or near those wavelengths.", "Sunlight (AM1.5G) offers 28.3 mA/cm² above the band gap of 1.52 eV, of which a film 500 nm thick on a mirror, with no reflection at its front, absorbs 10.4 by direct transitions. With only the radiative loss of a perfect absorber with that gap, a film's efficiency would be 11.5%. That is as uncertain as the absorption near the edge.", "The shift exceeds the gap that it corrects, so the strength of the absorption near the edge is uncertain. Where that absorption is strong, the index is uncertain too, even at long wavelengths. In a magnet one shift for all transitions is crude, and those within an ion's own shell, which colour many such crystals, are missing. Local fields would lower the index and the absorption most for light polarised perpendicular to its layers. In our tests on four layered semiconductors, that index less the one within the layers was 0.2 to 0.6 too high, so a large birefringence may be half the real one, and a small one many times too small or of the wrong sign."]}, "run_times": {"this_property": ["HSE06 single point with band energies (34 atoms, 20 k-points, bands at 5 k-points, spin-polarised): 2.3 min on 16 vCPUs (AMD EPYC).", "r²SCAN+U single point with independent-particle optics, 2 runs (34 atoms, 96 k-points, spin-polarised): 41 s (1 k-point for the optics, 114 empty bands) and 40 min (173 empty bands) on 16 vCPUs (AMD EPYC).", "Together these used 11 vCPU-hours."]}}